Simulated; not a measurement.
{"step": "CH3CHNCH3* → CH3CNCH3* + H*", "face": "IrSi(011)", "about": "Part of a network of reactions for the thermal atomic layer deposition of IrSi on itself. The slab was cut from the crystal at rev-vdW-DF2's lattice (a = 5.556, b = 3.295, c = 6.265 Å), and is 7.4 Å thick, with its lowest 50% of atoms held and Si outermost. In rev-vdW-DF2 it had the lowest surface energy, by only 1 to 3%, of 38 endings of 9 low-index faces that aren't polar, each in its smallest cell, at chemical potentials midway between those of the film's equilibria with its two neighbouring solids. In rev-vdW-DF2's tests of this slab with Cl, CO and an adatom, a finer k-mesh than the energies' moved an energy of adsorption by up to 0.03 eV (1.6%), and more held layers by 0.07 eV (4.1%), where the percentages are of those energies' mean size.", "method": "Plane-wave PAW DFT in our DFT code. rev-vdW-DF2 made the structures and vibrations, from starts that learned potentials proposed, and r²SCAN+rVV10, optB88-vdW and RPBE are single points on those structures. optB88-vdW is close kin to rev-vdW-DF2, so their agreement shows little, and RPBE has no dispersion, so it binds large fragments too weakly. A star marks what is adsorbed. Each fragment is alone in its cell on a clean face, where a film that grows is crowded and rough. Energies are electronic, with no zero-point energy unless they say so. The slab is Ir48Si48, with its lowest 48 atoms held, in a cell of 1.57 nm² by 25 Å, with a dipole correction. Its k-mesh is 2×2 shifted for structures and 2×2 shifted for energies, which are extrapolated from a Gaussian smearing of 0.2 eV. Each energy had a search for lower electronic states. rev-vdW-DF2's also tested for a magnet, and the other methods have spin only where it found one. Wavenumbers are with the slab held still, so by the reduced mass the stretch of a bond to one of its atoms is too low, by up to about half where that atom is much the lighter. Reactants and products are each at their lowest found, and apart, from runs that aren't among those timed here. Free molecules and solids were relaxed in rev-vdW-DF2 too, in cells and meshes of their own, and each method has one cutoff for them and the slab. Atoms count as bonded within 1.22 times the sum of their covalent radii plus 0.1 Å, and hollows of different stacking aren't told apart.", "search": "The learned potential PET-MAD began 18 scans and 40 guesses with the bonds half made, and refined the lowest, which it also tried at 24 other places. Another learned potential climbed from 32 copies of the lowest tops. DFT tried 4 of the lowest paths, and a lower one may exist. Moves between sites and conformers are taken to be faster than the step. One calculator jumped between all these structures, which is the likely cause of any warning on its trajectory's energy.", "known_errors": ["Against 15 barriers of small molecules on Ru, Rh, Ir and NiAl, derived from measurements (three are those of functionals that match molecular beams, one of them RPBE), the mean absolute error was 0.41 eV (46% of the mean size) in rev-vdW-DF2, 0.50 (55%) in r²SCAN+rVV10, 0.35 (39%) in optB88-vdW and 0.16 (18%) in RPBE. On average rev-vdW-DF2 put the 7 from the gas 0.56 eV (77%) too low, the 5 splittings on the surface 0.29 eV (31%) too low and the 3 recombinations 0.28 eV (22%) too high. In rev-vdW-DF2, 29 differences between them of over 0.2 eV (0.87 on average) were 58% off, and 86% had the right sign. So rev-vdW-DF2 missed our pass mark (0.2 eV and 25%, with differences under 50% off and 85% right in sign). RPBE met it. Trends between faces are barely tested. No measured case had a halogen, a precursor or a large ligand, or was on Mo or a silicide.", "A random 162 steps were searched again on PET-MAD alone, about three times as hard and from another seed. In rev-vdW-DF2 its top was over 0.1 eV lower (about 14% of a typical barrier) in 24, and that much higher in 11. Only 10 of the lower ones were converged saddles that lead to the products, and those were at most 0.5 eV lower.", "As a test of the program alone, VASP made r²SCAN+rVV10 single points on the same structures for 1099 steps of smaller fragments without spin. Its barriers differed from our DFT code's by a mean 0.004 eV (0.6% of their mean size), and by at most 0.03."], "outcome": "The top is a saddle that was converged on DFT's forces, with a negative curvature along its mode. DFT relaxations from its two sides gave the structures before and after it. Those could stop at 0.05 eV/Å, so either may be a shelf and no true minimum.", "top_above_the_reactants_eV": {"rev-vdW-DF2": 0.37, "r²SCAN+rVV10": 0.38, "optB88-vdW": 0.45, "RPBE": 0.53, "range": "0.16 eV, 37% of their mean size (0.08 eV without RPBE)"}, "top_above_the_free_molecule_eV": {"rev-vdW-DF2": -1.33, "r²SCAN+rVV10": -1.59, "optB88-vdW": -1.25, "RPBE": -0.19, "range": "1.40 eV, 128% of their mean size (0.34 eV without RPBE)", "signs": "agree"}, "reaction_energy_eV": {"rev-vdW-DF2": -0.36, "r²SCAN+rVV10": -0.53, "optB88-vdW": -0.25, "RPBE": -0.25, "range": "0.28 eV, 81% of their mean size (0.28 eV without RPBE)", "signs": "agree"}, "rates": {"about": "By transition-state theory, at kT/h over the highest in free energy of the top and the two sides, with no tunnelling, diffusion or count of equivalent paths. Where two fragments meet, a constant is per site, and is to be multiplied by both coverages. The adsorbate's atoms vibrate harmonically on a rigid slab, with imaginary modes and those under 50 cm⁻¹ raised to that, which understates the entropy of what is loosely bound.", "°C": [200, 300, 400], "forward": {"rev-vdW-DF2_zero_point_change_to_the_top_eV": -0.14, "rev-vdW-DF2_prefactor_over_the_top_at_300_°C_per_s": "9.3e+11", "log10_rate_constant_per_s": {"rev-vdW-DF2": [9.5, 10.0, 10.3], "r²SCAN+rVV10": [9.4, 9.9, 10.2], "optB88-vdW": [8.7, 9.3, 9.7], "RPBE": [7.8, 8.5, 9.1], "range": [1.7, 1.5, 1.2], "range_without_RPBE": [0.8, 0.7, 0.6]}}, "backward": {"rev-vdW-DF2_zero_point_change_to_the_top_eV": -0.04, "rev-vdW-DF2_prefactor_over_the_top_at_300_°C_per_s": "2.4e+12", "log10_rate_constant_per_s": {"rev-vdW-DF2": [5.0, 6.3, 7.2], "r²SCAN+rVV10": [3.1, 4.7, 5.9], "optB88-vdW": [5.4, 6.6, 7.5], "RPBE": [4.5, 5.9, 6.8], "range": [2.3, 1.9, 1.6], "range_without_RPBE": [2.3, 1.9, 1.6]}}, "from_the_gas": {"about": "Of an ideal gas that is trapped at every collision, and then either leaves or takes this step, on 15 sites a nm².", "collisions_per_site_and_s_at_10_Pa": [11000.0, 9700.0, 9000.0], "log10_chance_per_collision": {"rev-vdW-DF2": [0.0, 0.0, 0.0], "r²SCAN+rVV10": [0.0, 0.0, 0.0], "optB88-vdW": [0.0, 0.0, 0.0], "RPBE": [-2.7, -3.1, -3.3], "range": [2.7, 3.1, 3.3], "range_without_RPBE": [0.0, 0.0, 0.0]}}}, "in_rev-vdW-DF2": {"apart": {"CH3CHNCH3*": "N to 1 Si", "CH3CNCH3*": "C to 1 Ir; N to 1 Si", "H*": "H to 1 Ir"}, "along_the_path": {"before": {"eV_against_the_top_on_the_structures_mesh": -0.27, "parting_C5–H6_Å": 1.13, "bonded": "C to 1 Ir; N to 1 Si"}, "top": {"eV_against_the_top_on_the_structures_mesh": 0.0, "parting_C5–H6_Å": 1.53, "bonded": "C to 1 Ir; H to 1 Ir; N to 1 Si"}, "after": {"eV_against_the_top_on_the_structures_mesh": -0.2, "parting_C5–H6_Å": 2.33, "bonded": "C to 1 Ir; H to 1 Ir; N to 1 Si"}}, "at_the_top": {"bonds_to_the_slab_Å": {"C5–Ir(s)": [2.08], "H6–Ir(s)": [1.73], "N7–Si(s)": [1.78]}, "own_bonds_Å": {"C1–C5": 1.51, "C5–N7": 1.36, "N7–C8": 1.46}, "bader_charge_e": -0.65, "bader_charges_e": {"C1": 0.03, "C5": 0.34, "N7": -1.41, "C8": 0.34}, "work_function_eV": {"clean": 4.95, "with_it": 4.41}, "d_band_centre_of_the_bonded_atoms_when_clean_eV": -2.11, "largest_move_of_a_slab_atom_Å": 0.23, "wavenumbers_cm-1": "592i 81 136 144 157 243 266 279 319 385 554 672 760 891 979 1047 1081 1085 1178 1290 1340 1398 1410 1419 1433 1444 1524 2907 2919 2975 2984 3027 3036", "structure_Å": "C1 0.00 0.00 2.34; H2 -0.68 -0.08 3.20; H3 -0.07 1.01 1.93; H4 1.03 -0.16 2.71; C5 -0.29 -1.04 1.29; H6 -1.75 -0.67 1.04; N7 -0.31 -2.35 1.66; C8 -0.76 -2.84 2.95; H9 -0.75 -3.93 2.93; H10 -0.10 -2.49 3.76; H11 -1.78 -2.49 3.16; Ir(s) 0.30 -0.86 -0.70; Ir(s) -2.30 0.15 -0.38; Si(s) 0.05 -3.18 0.12"}}, "notes": ["No barrier was sought between the gas and its adsorbed state."], "run_times": ["a search for a fragment's poses with the learned potential PET-MAD (107 atoms): 909 s on 16 vCPUs (Intel Xeon).", "a search for a step's saddles with the learned potential PET-MAD (107 atoms): 1,428 s on 16 vCPUs (AMD EPYC).", "rev-vdW-DF2 search for a saddle and its ends in our DFT code, with the learned potential PET-MAD choosing the steps, 2 runs (107 atoms): 620 to 1,193 s each on 16 vCPUs (AMD EPYC, Intel Xeon).", "rev-vdW-DF2 relaxation of a slab in our DFT code (96 atoms): 55 s on 16 vCPUs (AMD EPYC).", "rev-vdW-DF2 single point on a slab in our DFT code, with a search for lower electronic states, 3 runs (96 to 107 atoms): 29 to 732 s each on 16 vCPUs (AMD EPYC, Intel Xeon).", "r²SCAN+rVV10 single point on a slab in our DFT code, with a search for lower electronic states, 2 runs (96 to 107 atoms): 116 to 150 s each on 16 vCPUs (AMD EPYC).", "optB88-vdW single point on a slab in our DFT code, with a search for lower electronic states, 2 runs (96 to 107 atoms): 31 to 35 s each on 16 vCPUs (AMD EPYC).", "RPBE single point on a slab in our DFT code, with a search for lower electronic states, 2 runs (96 to 107 atoms): 21 to 38 s each on 16 vCPUs (AMD EPYC).", "searches for saddles and their ends with a learned potential, and not DFT (107 atoms): 19 s on one shared H100.", "rev-vdW-DF2 force constants of an adsorbate by finite differences in our DFT code, 2 runs (107 atoms): 1,443 to 2,130 s each on 16 vCPUs (Intel Xeon)."]}